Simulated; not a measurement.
{"formula": "Ba2Zn(P3O9)2(O2)5", "space_group": "C2/c", "property": "relaxed structure and formation energy", "method": {"name": "r²SCAN", "program": "dft", "known_error": "On oxides and halides in our tests, it missed measured formation enthalpies by 0.07 eV per atom and volumes by 1% on average. Its competing phases and elements may have used any of our builds. Put on one zero, their energies agreed within 0.13 meV per atom in nine of ten, but about one magnetic run in fifty ended in another state."}, "notes": ["DFT took every step of the relaxation. No distortion of lower symmetry was looked for, except any that an order of spins or orbitals brings, so the crystal may be unstable against one.", "The hull is built from a list of measured and predicted phases of these elements, in the same method. Most of those were relaxed by a learned potential and then loosely by DFT, which in a few left the potential's cell as it was.", "A label such as P1 counts that element's sites, in the structure's order.", "The formation energy is relative to bcc Ba, hcp Zn, black P (measured enthalpies usually start from red P or else from white P, which lies higher) and O₂ molecules.", "Our list of phases has no other structure of this formula, so none was compared.", "Where the moments lie on non-metals, the gap in r²SCAN can be far narrower than a hybrid functional's.", "r²SCAN can choose the wrong magnetic order, or give one to a crystal that really has none."], "caution": "Some of these results are doubtful; see the notes after them.", "values": {"formation_energy_eV_per_atom": -1.791, "energy_above_hull_meV_per_atom": 89, "cohesive_energy_eV_per_atom": 4.64, "band_gap_eV": 1.82, "gap_is_direct": true, "least_direct_gap_eV": 1.82, "density_g_per_cm3": 2.46, "volume_Å3_per_atom": 17.8, "magnetic_order": "ferromagnetic", "kind_of_order_is_decided_in_this_method": true, "net_moment_μB_per_formula_unit": 10.0, "dimensions_of_bonding": 3, "is_polar": false, "nearest_neighbours_Å": {"O–O": 1.2, "P–O": 1.47, "Zn–O": 1.79, "Ba–O": 2.67}, "neighbours": {"Ba": "9 O at 2.67 to 3.15 Å [1 more O at 3.35 Å]", "Zn": "4 O (2 at 1.79 and 2 at 2.42 Å, the nearest two 166° apart) [ZnO₄, with angles of 89, 92, 98 and 166°; 2 more O at 2.77 Å]", "P1, P2 and P3": "4 O at 1.47 to 1.64 Å", "O1": "1 O at 1.20 Å and 1 Zn at 2.42 Å (O–O–Zn 123°)", "O2, O4 and O5": "1 O at 1.20 Å", "O3": "1 P at 1.53 Å and 1 Zn at 1.79 Å (P–O–Zn 133°)", "O6, O7 and O10": "2 P at 1.58 to 1.64 Å (122 to 136° apart)", "O8 and O9": "1 P at 1.47 to 1.48 Å and 1 Ba at 2.72 to 2.75 Å", "O11 and O12": "1 P at 1.48 to 1.49 Å and 2 Ba (1 at 2.67 to 2.77 and 1 at 3.12 to 3.15 Å)", "O13": "1 P at 1.49 Å and 2 Ba at 2.79 and 2.80 Å", "O14": "1 O at 1.21 Å and 1 Ba at 3.04 Å"}, "shortest_distances_of_other_pairs_Å": {"Ba–P": 3.41}, "lowest_mixture_of_other_formulas": [{"formula": "BaP2O6", "space_group": "P2_1/c", "share_of_atoms": 0.486, "formation_energy_eV_per_atom": -2.737, "structure_is_from": "the Materials Project"}, {"formula": "O2", "space_group": "C2/m", "share_of_atoms": 0.27, "formation_energy_eV_per_atom": -0.028, "structure_is_from": "the Materials Project"}, {"formula": "ZnP2O6", "space_group": "C2/c", "share_of_atoms": 0.243, "formation_energy_eV_per_atom": -2.219, "structure_is_from": "the Materials Project"}], "energy_above_that_mixture_meV_per_atom": 89}, "structure": {"cell": {"a": 26.755, "b": 7.441, "c": 13.56, "beta": 102.61}, "sites": [["Ba", "8f", 0.2103, 0.1573, 0.2702], ["Zn", "4e", 0, 0.4099, 0.25], ["P", "8f", 0.1096, 0.4175, 0.374], ["P", "8f", 0.1703, 0.3631, 0.0419], ["P", "8f", 0.1842, 0.3405, 0.8353], ["O", "8f", 0.0382, 0.1774, 0.1658], ["O", "8f", 0.0291, 0.1607, 0.0753], ["O", "8f", 0.0515, 0.439, 0.3582], ["O", "8f", 0.064, 0.2609, 0.613], ["O", "8f", 0.0459, 0.4087, 0.6153], ["O", "8f", 0.1316, 0.4788, 0.4866], ["O", "8f", 0.1269, 0.4264, 0.8076], ["O", "8f", 0.1283, 0.2399, 0.3508], ["O", "8f", 0.1418, 0.2352, 0.0929], ["O", "8f", 0.1844, 0.2636, 0.9455], ["O", "8f", 0.1863, 0.1908, 0.7644], ["O", "8f", 0.2164, 0.449, 0.1053], ["O", "8f", 0.2223, 0.489, 0.8402], ["O", "8f", 0.2287, 0.2203, 0.4965]], "relaxed_in": "r²SCAN", "before_relaxation": {"source": "a calculated one from the Alexandria database", "space_group": "C2/c", "cell": {"a": 26.39, "b": 7.565, "c": 13.804, "beta": 100.63}, "sites": [["Ba", "8f", 0.2106, 0.1641, 0.2765], ["Zn", "4e", 0, 0.3573, 0.25], ["P", "8f", 0.105, 0.4281, 0.3799], ["P", "8f", 0.1666, 0.37, 0.0474], ["P", "8f", 0.1836, 0.3369, 0.8423], ["O", "8f", 0.0342, 0.1403, 0.1728], ["O", "8f", 0.0339, 0.1535, 0.0825], ["O", "8f", 0.0459, 0.4437, 0.3573], ["O", "8f", 0.0695, 0.0941, 0.5805], ["O", "8f", 0.0711, 0.1201, 0.6682], ["O", "8f", 0.121, 0.4972, 0.4909], ["O", "8f", 0.1251, 0.4168, 0.8153], ["O", "8f", 0.1275, 0.2536, 0.362], ["O", "8f", 0.1428, 0.234, 0.1037], ["O", "8f", 0.1845, 0.2714, 0.954], ["O", "8f", 0.187, 0.1801, 0.778], ["O", "8f", 0.2099, 0.4768, 0.104], ["O", "8f", 0.222, 0.4834, 0.8391], ["O", "8f", 0.2291, 0.2118, 0.4983]]}}, "notes_on_the_results": {"notes": ["The crystal's relaxation moved far from the starting structure.", "Through its 9 O, Ba shares faces with 2 Ba, edges with 2 P, and corners with 4 P. Through its 4 O, Zn shares corners with 2 P. Through its 4 O, P1 shares corners with 1 Ba, 1 Zn and 2 P (P–O–P 122 to 136°). Through its 4 O, P2 shares an edge with 1 Ba, and corners with 1 Ba and 2 P (P–O–P 130 to 136°). Through its 4 O, P3 shares an edge with 1 Ba, and corners with 2 Ba and 2 P (P–O–P 122 to 130°).", "Started from a learned potential's guess instead, DFT ends with 70 of the 74 atoms over 0.15 Å from the places that are given, by up to 1.92 Å for O, in a cell that is strained by up to 6%, and with other spins. That is 61 meV higher for all 74 atoms together.", "The band gap is direct, at Γ. Both edges of the gap belong to the minority spin. The valence bands are as high at the zone-boundary point k = (1, 0, 0), to within 0.01 eV. Here k is in the reciprocal axes of the conventional cell."]}, "run_times": {"relaxation_and_ground_state": ["The learned potential PET-MAD, first guess at the structure, which DFT may not use (74 atoms): 58 s on 4 vCPUs (AMD EPYC).", "r²SCAN single point, 57 runs: from 10 s (74 atoms, 9 k-points, light settings) to 5.3 min (148 atoms, 18 k-points, spin-polarised, light settings) on 16 vCPUs, summing to 49 min.", "r²SCAN relaxation, unconverged (74 atoms, 36 k-points, spin-polarised, 30 steps): 15 min on 16 vCPUs (Intel Xeon).", "r²SCAN relaxation, 18 runs (74 atoms, spin-polarised): from 58 s (36 k-points, 2 steps) to 4.1 min (9 k-points, 22 steps) on 16 vCPUs, summing to 40 min.", "r²SCAN single point, 6 runs (74 atoms, spin-polarised, light settings): from 36 s (9 k-points) to 2.4 min (25 k-points) on 16 vCPUs, summing to 8.0 min.", "r²SCAN single point with band energies, 2 runs (74 atoms, 36 k-points, spin-polarised): 67 s (bands at 13 k-points) and 2.1 min (bands at 20 k-points) on 16 vCPUs.", "Together these used 31 vCPU-hours."]}}